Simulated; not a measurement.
{"formula": "Zr2Fe2Ge2C", "space_group": "C2/m", "property": "orbital make-up of the electronic states", "method": {"name": "r²SCAN, with Löwdin's projections of the states", "program": "our DFT code", "known_error": "In our tests on 61 crystals, our DFT code and VASP agreed within 0.05 eV on a centre and 1 point on a share nine times in ten, but another choice of orbitals often changes a share by 10 to 60% of itself, and typically moves a centre by 0.1 eV, or by 0.3 for an early metal's d and 0.7 for a metal's p."}, "notes": ["Our DFT code projects the states on free atoms' orbitals, made orthogonal by Löwdin's method, and our own script averages over energy, so counts and shares are approximate.", "A shell's centre is the mean energy of the middle 80% of its filled states, over all its element's atoms, and its marks are the means around their 10% and 90% points. Its count includes its share of the bonds, so a formally empty shell has one too.", "Energies are from the Fermi level, and states are counted down to −12 eV, or −17 for Zr 4d, Ge 4s, Ge 4p and C 2p. A shell may have gaps between its marks, so its centre is a mean and needn't be a level. Weight in a distant band can pull a mark far out, and the centre too.", "Densities of states are of both spins, and are converged to about 5%, except beside narrow peaks and in dips. Those at the Fermi level are averaged over about 0.1 eV, so beside a steep edge they take in its tail.", "The rest of the states lies in shells that aren't named, such as most elements' outer s, or in no orbital, as between the atoms. Most metals' empty p shells aren't projected on, so their neighbours' counts and shares take in part of that weight.", "The remaining notes are on the crystal's structure and ground state.", "r²SCAN puts the magnetic metals Cr, Fe and Co too low in energy beside many of their compounds, so one that has been made can seem unstable, most of all where that element is among its competing phases.", "r²SCAN can give a metal moments that are too large, or that the real one lacks, and can choose the wrong order."], "values": {"filled_shells": {"Zr 4d": {"electrons_per_atom": 3.1, "centre_eV": -2.91, "lower_mark_eV": null, "upper_mark_eV": -0.6}, "Fe 3d": {"electrons_per_atom": 6.7, "centre_eV": -3.2, "lower_mark_eV": -5.2, "upper_mark_eV": -1.2}, "Ge 4s": {"electrons_per_atom": 1.3, "centre_eV": -9.86, "lower_mark_eV": -11.4, "upper_mark_eV": -5.8}, "Ge 4p": {"electrons_per_atom": 3.1, "centre_eV": -3.94, "lower_mark_eV": -6.9, "upper_mark_eV": -1.5}, "C 2p": {"electrons_per_atom": 3.4, "centre_eV": -4.3, "lower_mark_eV": -5.8, "upper_mark_eV": -1.9}}, "states_at_the_fermi_level_per_eV_per_atom": 0.27, "mean_states_per_eV_per_atom_in_ranges_from_the_fermi_level": {"−1.5 to 0 eV": 0.46, "−0.3 to 0 eV": 0.22, "0 to 0.3 eV": 0.34, "0 to 1.5 eV": 0.65}, "shares_at_the_fermi_level_percent": {"Zr 4d": 44, "Fe 3d": 38, "Ge 4p": 9, "C 2p": 4, "Ge 4s": 1, "the rest": 4}, "states_at_the_fermi_level_per_eV_per_atom_of_its_element": {"Zr 4d": 0.41, "Fe 3d": 0.36, "Ge 4s": 0.006, "Ge 4p": 0.088, "C 2p": 0.065}}, "structure": {"cell": {"a": 10.293, "b": 3.614, "c": 6.643, "beta": 123.4}, "sites": [["Zr", "4i", 0.4388, 0, 0.7195], ["Fe", "4i", 0.2045, 0, 0.0823], ["Ge", "4i", 0.1441, 0, 0.6601], ["C", "2a", 0, 0, 0]], "relaxed_in": "r²SCAN", "starting_structure": "a calculated one, made by putting other elements into a structure from the Materials Project or the Crystallography Open Database and relaxing it with the learned potential PET-OMat"}, "ground_state": {"method": "r²SCAN", "program": "our DFT code", "energy_above_hull_meV_per_atom": 47, "magnetic_order": "antiferromagnetic"}, "notes_on_the_results": {"notes": ["Part of Zr 4d lies far down, among the s bands, which pull its lower mark down to −8.0 eV, so that isn't given as a value.", "Within 1.5 eV of the Fermi level the density of states, per eV and atom and averaged over about 0.1 eV, is highest (0.89) at +1.10 eV. Within 1.5 eV of the Fermi level it is lowest (0.19) at −0.15 eV."]}, "run_times": {"this_property": ["Our DFT code, r²SCAN single point with density of states (14 atoms, 240 k-points, 1,440-point k-mesh for the density of states, spin-polarised): 2.5 min on 16 vCPUs (AMD EPYC)."]}}